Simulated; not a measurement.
{"formula": "Sm2Cu(SO4)2(TeO3)2", "space_group": "P-1", "property": "magnetic ground state among collinear orders", "method": {"name": "r²SCAN", "program": "our DFT code", "known_error": "On insulators without a U in our tests, it told rightly whether a magnet has a net moment or is an antiferromagnet in 124 of 135, missed measured ordered moments by 0.4 μB on average, and gave an order to 9 of 22 that really have none. Its competing phases and elements may have used one too. Put on one zero, their energies agreed within 0.13 meV per atom in nine of ten, but about one magnetic run in fifty ended in another state."}, "notes": ["The moments are spins alone, and a site's is that within a sphere whose radius is about 0.4 of its atom's shortest bond.", "A label such as O4 counts that element's sites, in the structure's order.", "The values with spin–orbit coupling rest on a further run, with no atom moved and the spins started along c. All the others leave it out. That run, and the one without it on the same k-points, are VASP's in r²SCAN, since our DFT code can't add it with our PAW files that hold 4f electrons in the core. VASP's hold them there too.", "Sm is calculated as trivalent, with its 4f electrons held in the core, so their moment and levels are left out. Its PAW file is pslibrary's, regenerated with an added f projector that was set by agreement with VASP.", "Sm's empty 4f level may really lie below the conduction band, and narrow the gap.", "The ground state's values with spin–orbit coupling are our DFT code's without it, plus the changes that VASP finds in r²SCAN, since our DFT code can't add it with our PAW files that hold 4f electrons in the core."], "caution": "Some of these results are doubtful; see the notes after them.", "values": {"magnetic_order_without_4f_moments": "antiferromagnetic", "kind_of_order_is_decided_in_this_method": true, "net_moment_without_4f_moments_μB_per_formula_unit": 0.0, "site_moments_without_4f_moments_μB": {"Cu": [0.69, -0.69], "O4": [0.07, -0.07], "O6": [0.06, -0.06]}, "with_spin_orbit": {"sizes_of_spin_moments_without_4f_moments_μB": {"Cu": 0.68}}, "without_it_on_the_same_k_points": {"sizes_of_spin_moments_without_4f_moments_μB": {"Cu": 0.69}}, "list_of_orders": [{"order": "the ground state's order (spins opposed in all of the Cu–Cu pairs at 5.21 Å, none at 7.95 Å and none at 8.24 Å)", "energy_meV_per_magnetic_atom": -3.1}, {"order": "spins opposed in all of the Cu–Cu pairs at 5.21 Å, all at 7.95 Å and all at 8.24 Å", "energy_meV_per_magnetic_atom": -3.1}, {"order": "spins opposed in all of the Cu–Cu pairs at 5.21 Å, all at 7.95 Å and none at 8.24 Å", "energy_meV_per_magnetic_atom": -3.0}, {"order": "spins opposed in all of the Cu–Cu pairs at 5.21 Å, none at 7.95 Å and all at 8.24 Å", "energy_meV_per_magnetic_atom": -3.0}, {"order": "parallel spins", "energy_meV_per_magnetic_atom": 0}]}, "structure": {"cell": {"a": 5.207, "b": 7.946, "c": 8.245, "alpha": 62.16, "beta": 74.19, "gamma": 85.52}, "sites": [["Sm", "2i", 0.0672, 0.2492, 0.5204], ["Cu", "1a", 0, 0, 0], ["Te", "2i", 0.4917, 0.731, 0.1492], ["S", "2i", 0.2547, 0.7448, 0.7541], ["O", "2i", 0.1371, 0.7446, 0.9362], ["O", "2i", 0.149, 0.5834, 0.7435], ["O", "2i", 0.1781, 0.9179, 0.5963], ["O", "2i", 0.2541, 0.928, 0.1521], ["O", "2i", 0.2606, 0.5621, 0.3845], ["O", "2i", 0.2708, 0.1851, 0.7627], ["O", "2i", 0.4522, 0.2594, 0.2816]], "relaxed_in": "r²SCAN", "starting_structure": "a measured one from the Crystallography Open Database"}, "ground_state": {"method": "r²SCAN", "program": "our DFT code", "energy_above_hull_meV_per_atom": 0}, "notes_on_the_results": {"notes": ["By their coarse meshes of k-points, the list's energies can be several meV off.", "Spins are opposed in all of the Cu–Cu pairs at 5.21 Å. The spins form alternating (100) layers, 5.0 Å apart.", "This is the lowest state found from nine collinear starts. The list's distances and energies, per Cu, are from rougher runs with fewer k-points, on the structure relaxed from parallel spins. With the full k-points, and relaxed only where that promised a gain, this state lies 3.1 meV per Cu below parallel spins. Relaxing this order promised next to no gain, so its structure is the one to which the parallel start relaxed. The list leaves out further states, from 0.0 up.", "Without a U, the gap in r²SCAN of a compound with moments on an open d shell can be several times too narrow."]}}